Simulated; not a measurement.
{"formula": "GeTa(PO4)3", "space_group": "R3c", "property": "phonon spectrum", "method": {"name": "harmonic phonons by finite displacements in r²SCAN", "program": "Our DFT code for the forces and phonopy 4.13 for the interpolation, with our own scripts for the force constants and sums", "known_error": "In our tests of r²SCAN, 11 of 136 crystals with a measured structure had an imaginary mode, and in 7 crystals whose lowest mode was at 20i to 73i cm⁻¹, VASP's lay within 9 cm⁻¹ of it."}, "notes": ["The force constants are from frozen waves at 4 distinct wavevectors, on a superlattice that is at least 16 Å across.", "The LO–TO splitting is from Born charges and ε∞ found by perturbation theory in our DFT code with r²SCAN.", "The zone's boundary is listed only where a wave doubles the cell.", "The dispersion's lines are in the reciprocal axes of the conventional cell, and run from Γ up to the wave that doubles the primitive cell. A point with * is interpolated, which is least sure for the lowest branches, and can make a real mode imaginary. At ζ = 0 the longitudinal modes have their shift for that direction. Only the lowest and the highest modes are listed, and … stands for the rest.", "A negative frequency is an imaginary one.", "Wavevectors q are in the reciprocal axes of the conventional cell.", "The values leave out spin–orbit coupling.", "The remaining notes are on the crystal's structure and ground state.", "In a wide-gap oxide of Ti, V, Nb, Ta, Mo or W, the gap in r²SCAN is typically 0 to 15% below the measured edge of absorption, by our tests.", "With spin–orbit coupling a gap in r²SCAN is usually too narrow, so it needn't be nearer the real one than the gap without."], "caution": "Some of these results are doubtful; see the notes after them.", "structure": {"cell": {"a": 8.468, "c": 21.716}, "sites": [["Ge", "6a", 0, 0, -0.0006], ["Ta", "6a", 0, 0, 0.2163], ["P", "18b", 0.0222, 0.2925, 0.104], ["O", "18b", 0.0166, 0.2038, 0.7625], ["O", "18b", 0.0516, 0.2049, 0.0472], ["O", "18b", 0.1608, 0.4727, 0.8279], ["O", "18b", 0.1923, 0.4747, 0.1133]], "relaxed_in": "r²SCAN", "starting_structure": "a calculated one from the Materials Project"}, "values": {"has_imaginary_modes": true, "most_imaginary_frequency_cm-1": -43, "most_imaginary_at": "Γ", "highest_frequency_cm-1": 1291, "optical_frequencies_at_gamma_cm-1": [-43, 10, 10, 114, 114, 115, 128, 128, 146, 147, 147, 154, 161, 161, 174, 189, 192, 192, 206, 217, 217, 220, 246, 246, 249, 263, 263, 264, 273, 273, 279, 292, 292, 306, 306, 315, 323, 324, 324, 340, 340, 368, 376, 376, 386, 394, 394, 414, 414, 426, 426, 428, 445, 451, 451, 452, 459, 529, 529, 557, 561, 561, 567, 571, 571, 588, 590, 590, 590, 634, 639, 639, 665, 665, 673, 952, 952, 960, 970, 970, 1048, 1048, 1055, 1055, 1058, 1084, 1084, 1095, 1095, 1107, 1122, 1127, 1127, 1138, 1138, 1162, 1242, 1267, 1291], "frequencies_at_zone_boundary_cm-1": {"q = (1/2, 0, 1/2)": [-28, -28, 52, 52, 76, 76, 100, 100, 113, 113, 120, 120, 152, 152, 170, 170, 175, 175, 185, 185, 201, 201, 212, 212, 230, 230, 245, 245, 250, 250, 270, 270, 276, 276, 288, 288, 315, 315, 332, 332, 339, 339, 352, 352, 367, 367, 385, 385, 402, 402, 414, 414, 430, 430, 433, 433, 445, 445, 459, 459, 539, 539, 553, 553, 567, 567, 574, 574, 582, 582, 593, 593, 645, 645, 650, 650, 668, 668, 958, 958, 964, 964, 1028, 1028, 1052, 1052, 1065, 1065, 1092, 1092, 1095, 1095, 1114, 1114, 1131, 1131, 1144, 1144, 1245, 1245, 1281, 1281], "q = (0, 0, 3/2)": [32, 32, 80, 80, 80, 80, 102, 102, 102, 102, 131, 131, 150, 150, 150, 150, 165, 165, 199, 199, 206, 206, 206, 206, 225, 225, 251, 251, 251, 251, 274, 274, 274, 274, 292, 292, 321, 321, 326, 326, 326, 326, 356, 356, 356, 356, 401, 401, 401, 401, 404, 404, 439, 439, 439, 439, 447, 447, 454, 454, 549, 549, 549, 549, 563, 563, 579, 579, 579, 579, 589, 589, 654, 654, 654, 654, 660, 660, 959, 959, 959, 959, 1041, 1041, 1054, 1054, 1054, 1054, 1090, 1090, 1090, 1090, 1128, 1128, 1131, 1131, 1131, 1131, 1244, 1244, 1284, 1284], "q = (0, 1/2, 1)": [36, 46, 57, 73, 80, 84, 85, 99, 101, 112, 112, 120, 129, 132, 132, 156, 156, 169, 185, 190, 206, 223, 224, 230, 230, 241, 248, 258, 263, 266, 268, 270, 274, 279, 284, 294, 313, 314, 319, 326, 331, 336, 351, 354, 363, 364, 382, 386, 401, 406, 407, 408, 423, 423, 440, 441, 446, 452, 454, 457, 531, 546, 553, 561, 564, 567, 570, 577, 579, 585, 591, 593, 642, 645, 653, 658, 664, 665, 952, 953, 956, 973, 1024, 1037, 1053, 1054, 1060, 1067, 1077, 1093, 1094, 1096, 1120, 1121, 1131, 1136, 1140, 1147, 1239, 1246, 1281, 1283]}, "dispersion_cm-1": {"(ζ, 0, 0)": {"ζ = 0": [-43, 0, 0, 0, 10, 12, 114, 114, 115, 128, 128, 146, 147, 151, 154, 161, 162, 174, "…", 1162, 1242, 1249, 1267, 1291], "ζ = 3/4*": [-15, 25, 59, 64, 74, 78, 94, 95, 116, 120, 127, 129, 131, 150, 152, "…", 1146, 1239, 1246, 1283, 1284], "ζ = 3/2": [36, 46, 57, 73, 80, 84, 85, 99, 101, 112, 112, 120, 129, 132, 132, 156, "…", 1147, 1239, 1246, 1281, 1283]}, "(ζ, ζ, 0)": {"ζ = 0": [-43, 0, 0, 0, 10, 12, 114, 114, 115, 128, 128, 146, 147, 151, 154, 161, 162, 174, "…", 1162, 1242, 1249, 1267, 1291], "ζ = 1/3*": [-12, 26, 53, 59, 65, 75, 83, 93, 103, 116, 119, 128, 137, 150, 155, "…", 1145, 1243, 1246, 1279, 1282], "ζ = 1/2": [36, 46, 57, 73, 80, 84, 85, 99, 101, 112, 112, 120, 129, 132, 132, 156, "…", 1147, 1239, 1246, 1281, 1283]}, "(0, 0, ζ)": {"ζ = 0": [-43, 0, 0, 0, 10, 10, 114, 114, 115, 128, 128, 147, 147, 147, 154, 161, 161, 176, 189, 192, 192, 206, 217, 217, "…", 1138, 1138, 1229, 1242, 1285, 1291], "ζ = 3/4*": [-27, 34, 38, 38, 59, 59, 104, 104, 114, 130, 130, 137, 137, 145, 155, 166, 166, 179, 185, 193, 193, 211, 211, "…", 1136, 1136, 1234, 1246, 1285, 1288], "ζ = 3/2": [32, 32, 80, 80, 80, 80, 102, 102, 102, 102, 131, 131, 150, 150, 150, 150, 165, 165, 199, 199, 206, 206, 206, 206, 225, 225, 251, 251, 251, 251, 274, 274, 274, 274, 292, 292, 321, 321, 326, 326, 326, 326, 356, 356, 356, 356, "…", 1090, 1090, 1090, 1090, 1128, 1128, 1131, 1131, 1131, 1131, 1244, 1244, 1284, 1284]}}, "density_of_states": {"bin_width_cm-1": 100, "percent_of_modes": [7, 13, 15, 12, 11, 12, 6, 0, 0, 4, 10, 6, 4], "percent_imaginary": 0.5}, "mean_frequency_cm-1": null, "zero_point_energy_meV_per_atom": null, "vibrational_entropy_J_per_K_mol_atoms": null, "isochoric_heat_capacity_J_per_K_mol_atoms": null}, "ground_state": {"method": "r²SCAN", "program": "our DFT code", "energy_above_hull_meV_per_atom": 0, "magnetic_order": "none"}, "notes_on_the_results": {"notes": ["There are imaginary modes at 2 of the 4 wavevectors that were calculated. The lowest calculated mode is 43i cm⁻¹ at Γ. It has 96% of its kinetic energy on O, and moves the atoms mostly perpendicular to c. O moves furthest. So the crystal would distort at 0 K, unless zero-point motion prevents it. Heat can make such a structure stable, which harmonic phonons can't show.", "The optical frequencies at Γ are without the shift of the longitudinal modes, which takes none above the highest.", "The sums over the modes don't count as values, since they need every mode to be real. With every imaginary mode, which is 0.5% of all, taken as a real one of the same size, the sums over the zone give a mean frequency of 517 cm⁻¹, a zero-point energy of 96.1 meV per atom, and at 298 K an entropy of 16.3 and a heat capacity of 15.8 J/(K·mol of atoms). The lowest gap in the spectrum runs from 460 to 529 cm⁻¹."]}, "run_times": {"this_property": ["Our DFT code, r²SCAN single point (34 atoms, 32 k-points): 23 s on 4 vCPUs (AMD EPYC).", "Our DFT code, r²SCAN single point, 153 runs: from 9 s (34 atoms, 32 k-points) to 45 s (68 atoms, 16 k-points) on 16 vCPUs, summing to 54 min.", "Our DFT code, r²SCAN DFPT permittivity and Born charges with their ground state (34 atoms, 3×3×3 k-mesh, further k-points of its own for the field's response): 19 s on 16 vCPUs (AMD EPYC).", "phonopy, phonon spectrum and thermal properties from given force constants (34 atoms): 10 s on 4 vCPUs (AMD EPYC).", "phonopy, phonon density of states from given force constants (34 atoms): 4 s on 4 vCPUs (AMD EPYC).", "phonopy, phonon dispersion from given force constants (34 atoms): 2 s on 4 vCPUs (AMD EPYC).", "Together these used 14 vCPU-hours."]}}